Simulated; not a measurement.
{"formula": "V2Ir3Pt3", "space_group": "Pm", "property": "Bader charges", "method": {"name": "r²SCAN, with Bader's analysis of the density", "program": "our DFT code", "known_error": "In our tests on over 100 crystals, our DFT code's and VASP's mean charges of an element differed by 0.01 e in the median, and by about 0.3 e at most, in perchlorates, where our DFT code's match a calculation with all the electrons."}, "notes": ["A Bader charge is not an oxidation state: in a salt it's usually smaller, and in an alloy it also counts how the atoms share the space.", "Our own script averages the atoms' charges, and gives any maximum of the density on a bond between two like atoms of a non-metal or metalloid to those atoms.", "Electrons between the atoms, as in an electride, count as an atom's unless the density has a maximum there.", "The values leave out spin–orbit coupling."], "caution": "The crystal's structure or ground state is in some doubt; see the notes after the results.", "values": {"mean_charges_e": {"V": 1.41, "Ir": -0.4, "Pt": -0.54}, "mean_basin_volumes_Å3": {"V": 8.7, "Ir": 15.9, "Pt": 16.1}}, "structure": {"cell": {"a": 5.452, "b": 4.373, "c": 5.473, "beta": 119.56}, "sites": [["V", "1a", 0, 0, 0], ["V", "1b", 0.3326, 0.5, 0.6859], ["Ir", "1a", -0.0002, 0, 0.5115], ["Ir", "1a", 0.5003, 0, 0.0042], ["Ir", "1b", 0.8375, 0.5, 0.6784], ["Pt", "1a", 0.5005, 0, 0.5138], ["Pt", "1b", 0.3294, 0.5, 0.177], ["Pt", "1b", 0.8377, 0.5, 0.18]], "relaxed_in": "r²SCAN", "starting_structure": "a calculated one from the Open Quantum Materials Database"}, "ground_state": {"method": "r²SCAN", "program": "our DFT code", "energy_above_hull_meV_per_atom": 71, "magnetic_order": "ferromagnetic", "kind_of_order_is_decided_in_this_method": false}, "notes_on_the_results": {"notes": ["The remaining notes are on the crystal's structure and ground state.", "The magnetic order is undecided, since the lowest states are too close to rank with confidence. DFT often gives a metal weak moments that the real one lacks, so this one's may not be real."]}, "run_times": {"this_property": ["Our DFT code, r²SCAN single point with Bader charges (8 atoms, 768 k-points, spin-polarised): 3.7 min on 16 vCPUs (Intel Xeon)."]}}